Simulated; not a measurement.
{"formula": "Tl2In2SnI6", "space_group": "C2/m", "property": "orbital make-up of the electronic states", "method": {"name": "r²SCAN+rVV10, with Löwdin's projections of the states", "program": "our DFT code", "known_error": "In our tests on 61 crystals, our DFT code and VASP agreed within 0.05 eV on a centre and 1 point on a share nine times in ten, but another choice of orbitals often changes a share by 10 to 60% of itself, and typically moves a centre by 0.1 eV, or by 0.3 for an early metal's d and 0.7 for a metal's p."}, "notes": ["Our DFT code projects the states on free atoms' orbitals, made orthogonal by Löwdin's method, and our own script averages over energy, so counts and shares are approximate.", "A shell's centre is the mean energy of the middle 80% of its filled states, over all its element's atoms, and its marks are the means around their 10% and 90% points. Its count includes its share of the bonds, so a formally empty shell has one too.", "Energies are from the valence-band top, and states are counted down to −17 eV. A shell may have gaps between its marks, so its centre is a mean and needn't be a level. Weight in a distant band can pull a mark far out, and the centre too.", "The shares of the highest filled and the lowest empty state are means over any states that are degenerate with them. Those within 0.3 eV can differ, since a flatter band nearby can outweigh that state.", "The rest of the states lies in shells that aren't named, such as most elements' outer s, or in no orbital, as between the atoms.", "These states are calculated without spin–orbit coupling, which would split I 5p, In 5p, Sn 5p and Tl 6p.", "The remaining notes are on the crystal's structure and ground state.", "Without spin–orbit coupling, the gap in r²SCAN+rVV10 of a halide of Tl or Pb is typically about 10% too narrow.", "With spin–orbit coupling a gap in r²SCAN+rVV10 is usually too narrow, so it needn't be nearer the real one than the gap without."], "values": {"filled_shells": {"Tl 6s": {"electrons_per_atom": 2.0, "centre_eV": -4.66, "lower_mark_eV": -5.6, "upper_mark_eV": -1.2}, "Tl 6p": {"electrons_per_atom": 1.0, "centre_eV": null, "lower_mark_eV": null, "upper_mark_eV": -1.0}, "In 5s": {"electrons_per_atom": 2.0, "centre_eV": -2.83, "lower_mark_eV": -4.6, "upper_mark_eV": -0.3}, "In 5p": {"electrons_per_atom": 1.0, "centre_eV": null, "lower_mark_eV": null, "upper_mark_eV": -1.7}, "Sn 5s": {"electrons_per_atom": 2.0, "centre_eV": -5.73, "lower_mark_eV": -7.7, "upper_mark_eV": -0.7}, "Sn 5p": {"electrons_per_atom": 1.6, "centre_eV": null, "lower_mark_eV": null, "upper_mark_eV": -2.2}, "I 5p": {"electrons_per_atom": 5.2, "centre_eV": -2.24, "lower_mark_eV": -4.1, "upper_mark_eV": -0.9}}, "shares_within_0.3_eV_of_the_valence_band_top_percent": {"I 5p": 57, "In 5s": 32, "Tl 6s": 5, "Tl 6p": 3, "Sn 5s": 1, "In 5p": 1, "the rest": 2}, "shares_within_0.3_eV_of_the_conduction_band_bottom_percent": {"Tl 6p": 34, "Sn 5p": 24, "In 5p": 21, "I 5p": 6, "the rest": 14}, "shares_of_the_highest_filled_state_percent": {"I 5p": 57, "In 5s": 28, "Tl 6s": 9, "Tl 6p": 2, "Sn 5s": 1, "Sn 5p": 1, "the rest": 2}, "shares_of_the_lowest_empty_state_percent": {"Tl 6p": 42, "Sn 5p": 22, "In 5p": 18, "I 5p": 2, "the rest": 16}}, "structure": {"cell": {"a": 8.284, "b": 14.467, "c": 8.276, "beta": 111.15}, "sites": [["Tl", "4g", 0, 0.1729, 0], ["In", "4h", 0, 0.3283, 0.5], ["Sn", "2c", 0, 0, 0.5], ["I", "4i", 0.2347, 0, 0.264], ["I", "8j", 0.2499, 0.1495, 0.7486]], "relaxed_in": "r²SCAN+rVV10", "starting_structure": "a calculated one from the Alexandria database"}, "ground_state": {"method": "r²SCAN+rVV10", "program": "our DFT code", "energy_above_hull_meV_per_atom": 53, "magnetic_order": "none"}, "notes_on_the_results": {"notes": ["Part of Tl 6p lies far down, among the s bands, which pull its lower mark down to −12.5 eV, and can pull its centre too, which comes out at −4.05 eV, so neither is given as a value.", "Part of In 5p lies far down, among the s bands, which pull its lower mark down to −12.5 eV, and can pull its centre too, which comes out at −3.84 eV, so neither is given as a value.", "Part of Sn 5p lies far down, among the s bands, which pull its lower mark down to −11.0 eV, and can pull its centre too, which comes out at −3.79 eV, so neither is given as a value."]}, "run_times": {"this_property": ["Our DFT code, r²SCAN+rVV10 single point with density of states (11 atoms, 4×4×4 k-mesh, 448-point k-mesh for the density of states): 53 s on 16 vCPUs (Intel Xeon)."]}}